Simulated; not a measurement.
{"formula": "Li2Fe(PO4)2", "space_group": "P-1", "property": "magnetic ground state among collinear orders", "method": {"name": "r²SCAN+U (U = 2.5 eV on Fe)", "program": "dft", "known_error": "On oxides and halides with a U in our tests, it told rightly whether a magnet has a net moment or is an antiferromagnet in 158 of 184, missed measured ordered moments by 0.3 μB on average, and gave an order to 10 of 11 that really have none. Its competing phases and elements may have used any of our builds. Put on one zero, their energies agreed within 0.13 meV per atom in nine of ten, but about one magnetic run in fifty ended in another state."}, "notes": ["The moments are spins alone, and a site's is that within a sphere whose radius is about 0.4 of its atom's shortest bond.", "A label such as O2 counts that element's sites, in the structure's order.", "In our tests on oxides, the gap in r²SCAN with a U missed measured ones by 0.5 eV on average, and was about as often too wide as too narrow."], "caution": "Some of these results are doubtful; see the notes after them.", "structure": {"cell": {"a": 4.89, "b": 4.875, "c": 6.939, "alpha": 83.46, "beta": 89.16, "gamma": 60.64}, "sites": [["Li", "2i", 0.3061, 0.3878, 0.7152], ["Fe", "1a", 0, 0, 0], ["P", "2i", 0.3526, 0.2808, 0.2401], ["O", "2i", 0.0676, 0.6045, 0.167], ["O", "2i", 0.3269, 0.009, 0.1662], ["O", "2i", 0.3292, 0.2597, 0.4633], ["O", "2i", 0.3374, 0.7325, 0.8187]], "relaxed_in": "r²SCAN+U (U = 2.5 eV on Fe)", "starting_structure": "a calculated one from the Alexandria database"}, "values": {"magnetic_order": "antiferromagnetic", "kind_of_order_is_decided_in_this_method": true, "net_moment_μB_per_formula_unit": 0.0, "site_moments_μB": {"Fe": [4.08, -4.08], "O2": [0.06, -0.06], "O3": [0.34, -0.34], "O4": [0.07, -0.07]}, "list_of_orders": [{"order": "the ground state's order (spins opposed in half of the Fe–Fe pairs at 4.89 Å, all at 4.93 Å and none at 6.94 Å)", "energy_meV_per_magnetic_atom": -39}, {"order": "spins opposed in half of the Fe–Fe pairs at 4.89 Å, all at 4.93 Å and all at 6.94 Å", "energy_meV_per_magnetic_atom": -36}, {"order": "parallel spins", "energy_meV_per_magnetic_atom": 0}, {"order": "spins opposed in all of the Fe–Fe pairs at 4.89 Å, none at 4.93 Å and all at 6.94 Å", "energy_meV_per_magnetic_atom": 1.4}]}, "ground_state": {"method": "r²SCAN+U", "program": "dft", "energy_above_hull_meV_per_atom": 80}, "notes_on_the_results": {"notes": ["By their coarse meshes of k-points, the list's energies can be several meV off.", "Spins are opposed in all of the Fe–Fe pairs at 4.88 Å and in none at 4.89 Å. The spins form alternating (010) layers, 4.2 Å apart.", "This is the lowest state found from nine collinear starts. The list's distances and energies, per Fe, are from rougher runs with fewer k-points, on the structure relaxed from parallel spins. With the two compared states relaxed and with the full k-points, this state lies 41 meV per Fe below parallel spins. The list leaves out further states, from +346 up."]}}